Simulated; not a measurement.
{"formula": "CaAgSb", "space_group": "P6_3mc", "property": "piezoelectric response", "method": {"name": "r²SCAN+rVV10, from the Berry phases and stresses of strained cells, the Born charges and the vibrations at Γ, at 0 K, with the response to a field in r²SCAN", "program": "dft", "known_error": "In our tests of r²SCAN on three crystals like wurtzite, d₃₃ was 2 to 20% from the measured one, and a soft crystal's coefficients, or those whose electrons' and atoms' parts largely cancel, can be much further off."}, "notes": ["The coefficients are the independent ones of one domain, in Voigt's notation, with x along a and y in the plane of a and b. e is for a held strain, and d for a free crystal. Both change sign in the inverted crystal.", "The values leave out spin–orbit coupling.", "The remaining notes are on the crystal's structure and ground state.", "With spin–orbit coupling a gap in r²SCAN+rVV10 is usually too narrow, so it needn't be nearer the real one than the gap without."], "caution": "Some of these results are doubtful; see the notes after them.", "structure": {"cell": {"a": 4.718, "c": 7.642}, "sites": [["Ca", "2a", 0, 0, 0], ["Ag", "2b", "1/3", "2/3", 0.1928], ["Sb", "2b", "1/3", "2/3", 0.7847]], "relaxed_in": "r²SCAN+rVV10", "starting_structure": "a calculated one from the Open Quantum Materials Database"}, "values": {"largest_longitudinal_e_C_per_m2": 0.73, "largest_longitudinal_d_pC_per_N": 11.4, "largest_shear_d_pC_per_N": 11.9, "size_of_hydrostatic_d_pC_per_N": 5.0, "largest_longitudinal_g_mV_m_per_N": 53.5, "largest_thickness_coupling_k2_percent": 3.1, "largest_shear_thickness_coupling_k2_percent": 2.8, "largest_clamped_film_e31f_C_per_m2": 0.48, "largest_harvesting_figure_GPa": 1.1, "e_C_per_m2": {"e15": -0.12, "e31": -0.22, "e33": 0.73}, "d_pC_per_N": {"d15": -3.3, "d31": -3.2, "d33": 11.4}, "elastic_constants_GPa": {"C11": 116, "C12": 56.9, "C13": 29.6, "C33": 80.5, "C44": 37.7}}, "ground_state": {"method": "r²SCAN+rVV10", "program": "dft", "energy_above_hull_meV_per_atom": 6, "magnetic_order": "none"}, "notes_on_the_results": {"notes": ["The longitudinal e is largest in size along c, at +0.73 C/m². Of that, +0.55 comes from the electrons with the atoms held, and +0.18 from the atoms' shifts, to which the vibration at 75 cm⁻¹ (58% Ag and 39% Sb, by kinetic energy) gives +0.24.", "A plate's most nearly longitudinal thickness vibration has a coupling k² of up to 3.1%, with the plate's normal along c. Along it, the static permittivity with the cell held is 22.9, and the stiffness against stretching is 81 GPa. A shear thickness vibration's k² is up to 2.8%, with the normal along any direction 31° from c. Its motion is along (x, y, z) = (0.77, 0.00, −0.64) if the normal lies between x and z, with an e of 0.43 C/m² in size and a stiffness at zero field of 33.6 GPa. The static permittivity along that normal is 21.7.", "In a film that its substrate holds in the plane, the transverse coefficient e₃₁,f, which is the charge on its faces for a stretch in the plane, is up to 0.48 C/m² in size, with the film's normal along c. With that normal, e₃₁,f is −0.48 C/m² for any stretch in the plane. Of the −0.48, −0.33 comes from the electrons with the atoms held, and −0.15 from the atoms' shifts, to which the vibration at 75 cm⁻¹ (58% Ag and 39% Sb, by kinetic energy) gives −0.20. The harvesting figure e₃₁,f²/ε is up to 1.1 GPa, with the normal along c, where the film's relative permittivity is 23.6.", "In size, the largest longitudinal d is 11.4 pC/N, along c. The largest voltage coefficient g of a plate with electrodes on its faces, which is d over the free crystal's permittivity, both along its normal, is 53.5 mV m/N, along c. The largest shear coefficient of any cut is 11.9 pC/N in size, with the field along any direction 33° from c, and the shear in a plane that contains the field. The hydrostatic coefficient, which is the polarisation that an equal pressure on all sides gives, is 5.0 pC/N in size. For a field along the polar axis, in whichever sense gives the larger result, the least of the three principal strain coefficients is −3.2 pC/N.", "A run warned that its k-mesh is coarse for the Berry phase, since the states at two neighbouring points overlap by only 0.78. So e and the figures that follow from it may be off, by an amount that we haven't tested.", "The remaining notes are on the crystal's structure and ground state.", "The crystal lies 6 meV per atom above another structure of this formula, one built by analogy with a form of CaAgAs, in space group P-62m.", "In r²SCAN+rVV10, a gap as narrow as this crystal's is often half the real one, or less."]}, "run_times": {"this_property": ["r²SCAN+rVV10 finite-difference Γ-point phonons with their ground state (6 atoms, 196 k-points): 18 s on 16 vCPUs (AMD EPYC).", "r²SCAN DFPT permittivity and Born charges with their ground state (6 atoms, 196 k-points, 2,025-point k-mesh for the density and further k-points of its own for the field's response): 3.0 min on 4 vCPUs (AMD EPYC).", "r²SCAN+rVV10 single point with Berry-phase polarisation, 3 runs (6 atoms, 600 k-points): 17 s each on 4 vCPUs (AMD EPYC), summing to 51 s.", "r²SCAN+rVV10 single point with Berry-phase polarisation, 2 runs (6 atoms, 600 k-points): 11 to 18 s each on 16 vCPUs (AMD EPYC).", "Together these used 28 vCPU-minutes."]}}